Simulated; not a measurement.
{"formula": "BeSiAs2", "space_group": "I-42d", "property": "doping limits", "method": {"name": "r²SCAN supercells of the charged native defects, at one k-point, corrected for their size, and set against HSE06's band edges", "program": "VASP 6.6.1, with our DFT code for the band edges and the permittivity, and pydefect 0.10.1 for the correction", "known_error": "Where two crystals' limits differed by 0.75 eV or more, the one with the lower value had reached the higher measured carrier density in 26 of 26 p-type pairs, mostly against three oxides, and 36 of 47 n-type ones, and in wide gaps the limits can be too hopeful by 0.7 eV or more."}, "notes": ["The limits are from vacancies of Be, Si and As; interstitial Be, Si and As; the antisites As on Be, As on Si, Be on As, Si on Be, Be on Si and Si on As. Net charges are in brackets, with any spin. With its electrons paired, each is taken at its usual charges, or, if it has none, at growing charges of both signs, up to one that is too great for it, and beyond 4 only as far as its ions' full charges lead. Unpaired electrons are tried where one of those states has a level for them. A listed state needn't be the defect's stable one anywhere in the gap, and at a high charge may include carriers that the host traps beside it. The supercell has 48 atoms, and its images lie 10.0 Å apart. There, at one mean-value k-point, away from Γ, VASP relaxed 62 defect structures with PBEsol, and then, with r²SCAN, each defect's best at each charge that it held. A relaxation stops, often at its first step in the second functional, once it is predicted to gain under 4 meV more in the first or 8 meV in the second, and that gain is counted. One that runs out of steps may have up to 50 meV left. The size correction (after Kumagai and Oba) uses a static permittivity of 10.5 to 10.8 by axis.", "A limit is the Fermi level at which the first of these native defects costs nothing, and says nothing of whether a dopant dissolves or is shallow.", "The remaining notes are on the crystal's structure and ground state.", "The gap in r²SCAN is typically 20 to 30% too narrow, by our tests."], "structure": {"cell": {"a": 5.334, "c": 10.646}, "sites": [["Be", "4a", 0, 0, 0], ["Si", "4b", 0, 0, 0.5], ["As", "8d", 0.2331, 0.25, 0.125]], "relaxed_in": "r²SCAN", "starting_structure": "a calculated one from the Materials Project"}, "values": {"host_band_gap_eV": 1.66, "p_type_limit_above_valence_band_eV": -0.38, "n_type_limit_below_conduction_band_eV": 0.16, "growth_for_these_limits": "the best for each doping"}, "ground_state": {"method": "r²SCAN", "program": "our DFT code", "energy_above_hull_meV_per_atom": 0, "magnetic_order": "none"}, "notes_on_the_results": {"notes": ["Aligned by the mean electrostatic potential, HSE06's valence-band top lies 0.24 eV below r²SCAN's, and its conduction-band bottom 0.10 eV above r²SCAN's, whose gap is 1.32 eV with the supercell's settings. The chemical potentials are bounded by the crystal's competing phases, calculated in our DFT code with r²SCAN at 0 K. Any lower form of its own formula is ignored.", "p-type limit: −0.38 eV, counted from the valence-band top into the gap, and so inside the band. Only with the Fermi level there would As on Si (+) and Si on Be (2+) cost nothing. This is in the growth that favours p-type doping most, with chemical potentials, counted from the elements at 0 K, of −0.08 eV for Be, −0.43 eV for Si and −0.34 eV for As, in equilibrium with solid Be₃As₂ from our own calculations. The limit depends on how stable solid Be₃As₂ really is, for which only a predicted structure was used.", "In that growth, with the Fermi level at the valence-band top, the formation energies, in the order in which the donors would pin it, are 0.38 eV for As on Si (+), 0.76 eV for Si on Be (2+), 1.36 eV for interstitial Be (2+), 2.27 eV for As on Be (3+), 2.16 eV for As on Be (2+, spin 1/2), 4.34 eV for interstitial As (3+), 5.96 eV for interstitial Si (4+), 3.37 eV for interstitial Si (2+), 2.08 eV for Si on Be (+, spin 1/2), 4.38 eV for interstitial As (2+, spin 1/2), 2.38 eV for interstitial Be (+, spin 1/2), 2.41 eV for the As vacancy (+), 2.52 eV for As on Be (+), 2.60 eV for Be on As (+), 3.78 eV for interstitial As (+) and 4.32 eV for interstitial Si (+, spin 1/2). Where a defect costs more at a greater charge, by these energies it never takes that charge with the Fermi level in the gap. As on Si (+) has 4 As at 2.45 Å, where Si had 4 As at 2.36 Å.", "n-type limit: 0.16 eV, counted from the conduction-band bottom into the gap. With the Fermi level there, Be on Si (2−) costs nothing. By HSE06's edges that is too near the edge to tell whether n-type doping is hindered. This is in the growth that favours n-type doping most, with chemical potentials, counted from the elements at 0 K, of −0.85 eV for Be, −0.16 eV for Si and −0.09 eV for As, in equilibrium with solid SiAs (structure by analogy) and solid SiAs₂ from the Materials Project. The limit depends on how stable solid SiAs really is, for which only a predicted structure was used.", "In that growth, with the Fermi level at the conduction-band bottom, the formation energies, in the order in which the acceptors would pin it, are −0.32 eV for Be on Si (2−), −0.05 eV for the Be vacancy (2−), 2.34 eV for the Si vacancy (4−), 1.88 eV for the Si vacancy (3−, spin 1/2), 0.72 eV for Si on As (−), 0.82 eV for Be on Si (−, spin 1/2), 0.95 eV for the Be vacancy (−, spin 1/2), 3.90 eV for the As vacancy (4−, spin 1/2), 3.11 eV for the As vacancy (3−), 4.31 eV for Be on As (3−), 3.28 eV for the As vacancy (2−, spin 1/2), 3.58 eV for Be on As (2−, spin 1/2), 5.81 eV for interstitial As (3−), 4.38 eV for interstitial As (2−, spin 1/2), 2.87 eV for the As vacancy (−), 3.50 eV for Be on As (−, spin 1) and 3.72 eV for interstitial As (−). Where a defect costs more at a greater charge, by these energies it never takes that charge with the Fermi level in the gap. Be on Si (2−) has 4 As at 2.26 Å, where Si had 4 As at 2.36 Å.", "The As vacancy (3+), the As vacancy (2+), interstitial Si (3+), Be on As (3+) and Be on As (2+) are left out, since each doesn't hold that charge here, and takes electrons from the valence band or from distant atoms. Whether a defect holds a charge was tested only in PBEsol or r²SCAN, so a state that is left out might be held with the Fermi level between r²SCAN's band edge and HSE06's. The p-type limit lies beyond r²SCAN's own band edge, so such a state could pin the Fermi level sooner. A hole or an electron in a wide orbital that is made of a band's own states is taken to move with that band's edge from r²SCAN to HSE06. The formation energies above include that change, which is 0.48 eV for interstitial Si (4+), 0.10 eV for Si on Be (+, spin 1/2), 0.24 eV for the Be vacancy (−, spin 1/2) and 0.24 eV for Be on Si (−, spin 1/2)."]}, "run_times": {"this_property": ["Our DFT code, r²SCAN single point (8 atoms, 75 k-points): 7 s on 4 vCPUs (AMD EPYC).", "Our DFT code, HSE06 single point with band energies (8 atoms, 5×5×5 k-mesh, bands at 2 k-points): 38 s on 16 vCPUs (AMD EPYC).", "Our DFT code, r²SCAN single point with band energies (8 atoms, 147 k-points, bands at 4 k-points): 8 s on 4 vCPUs (AMD EPYC).", "Our DFT code, r²SCAN DFPT Γ-point phonons, permittivity and Born charges with their ground state (8 atoms, 147 k-points, further k-points of its own for the field's response): 25 s on 16 vCPUs (AMD EPYC).", "pydefect, finite-size charge corrections, 97 runs: 1 to 4 s each on 4 vCPUs, summing to 3.8 min.", "Its runs, timed or not, include those on the perfect crystal, and any on an element, but not those behind its hull of competing phases."]}}